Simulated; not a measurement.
{"what": "Modifying a surface, as before an etch: added I, on bare Rh(100)", "coverage": "8 I atoms in the cell, which is 7.0 per nm², or 1/2 for each (1×1) cell of the unreconstructed face", "series": "The coverage changes, through 1, 4, 8, 12 and 16 in the cell.", "method": "Plane-wave PAW DFT in our DFT code, with a smooth cutoff centred on 570 eV, a Γ-centred 3×3 mesh, a dipole correction, and Gaussian smearing of 0.2 eV, extrapolated to zero. Slabs and gases were relaxed in r²SCAN+rVV10. RPBE and rev-vdW-DF2 are single points on the r²SCAN+rVV10 structures and lattice, and of those only rev-vdW-DF2 has dispersion. The cell keeps the untreated lattice, so a modified layer can be strained. Energies have no zero-point, thermal or spin–orbit terms, and none is a barrier. Each slab's energy had a search for lower electronic states, spin-polarised ones included. Each gas is the lowest of a few shapes, in each functional's own lowest spin, which needn't be the measured ground state.", "starting_surface": "Rh₈₀, over 114.8 Å². The slab was cut from the bulk crystal, with 5 atomic layers. The lowest 2 are held at the bulk's places.", "search": "Basin hopping with short anneals, on the learned potentials PET-MAD-XS and PET-MAD-S (1.6), which have no spin, tried 22,644 structures, with the added atoms on the surface, in its bonds and beneath it. The lowest structures with other added elements were also tried here, first on a learned potential. The surface's own atoms could move, but none was added or lost. A structure didn't count if a molecule had come off, if two like added atoms had bonded, if one lay among the held atoms, or if it stood over 6 Å above the starting top. DFT calculated 16 of them and relaxed 2, with PET-MAD-S choosing the optimiser's steps. DFT ranked them without spin, apart from the few that had a search for lower states, and then tried 10 of the others again with spin. The lowest in this cell needn't be the real surface's form, nor one that it can reach.", "known_errors": "This kind's check against measurements passed for structures, and missed for energies and levels. In r²SCAN+rVV10, 25 bond lengths of adatoms on metals, Si and Ge were off by a mean 1.3% (0.03 Å), and the commonest site was right in all 30 layers, though for I on Ni(100) the lowest structure was a rebuilt one, and not the measured overlayer. It overbound H, O, Cl and I on metals by a mean 12% of the bond to the free atom (0.41 eV in 14 cases, against a mark of 8%), and by 28% in the four with a halogen. On those 14, rev-vdW-DF2 erred by 12% and RPBE by 5%. They take the lowest calculated coverage, which can be below the measured one. In r²SCAN+rVV10, eight changes of a work function, ionisation energy or electron affinity were off by a mean 38% (0.51 eV, against a mark of 25%), and 11 of 12 measured signs were right. The largest error was 87% (2.6 eV), for O on diamond, where the search found a rebuilt layer that the real surface needn't have. Against nine measured enthalpies of reactions among main-group gases, the bare electronic energies were off by a mean 2% (0.16 eV) in r²SCAN+rVV10, 8% in RPBE, 5% in rev-vdW-DF2 and 2% in HSE06. Against four of tungsten's fluorides, which also lack spin–orbit coupling, r²SCAN+rVV10 overbound by a mean 7% (0.9 eV). Removal energies haven't been checked against measurements, and aren't etch rates. They can jump by several eV between coverages, with how well the hole heals. Of about 1,600 whose remaining atoms another calculation also reached, a fifth were over 10% lower with the rest in its lowest known form. RPBE's removal energies can be far below the others'. In one test each on Si, TiN and HfO₂, relaxing the slabs in RPBE at its own volume raised them by 1, 5 and 19% (up to 0.65 eV), which closed under a fifth of that difference. A second search, twice as hard and from another seed, ended over 0.05 eV a cell above or below the first in 3 of 78 plain overlayers, and in 33 of 76 rebuilt layers. Those 33 differed by a median 3% of the mean reaction energy (0.04 eV), and four by over 10%. On the same structures and one k-point, VASP differed from our DFT code by a mean 0.7% in both 173 reaction energies (0.01 eV) and 100 removal energies (0.03 eV).", "doubts": ["Some of these results are doubtful; see the notes after them."], "lowest_structure_in_r²SCAN+rVV10": "The added atoms lie on the surface, and break none of its back bonds.", "reaction_energies_eV (negative is downhill)": [{"reaction": "1/2 I₂(g) → I(surface)", "mean_from_the_starting_surface": {"r²SCAN+rVV10": -2.4, "RPBE": -1.34, "rev-vdW-DF2": -2.08}, "methods_on_its_sign": "they agree", "mean_from_4_to_8_in_the_cell": {"r²SCAN+rVV10": -1.79, "RPBE": -0.72, "rev-vdW-DF2": -1.51}}, {"reaction": "I(g) → I(surface)", "mean_from_the_starting_surface": {"r²SCAN+rVV10": -3.44, "RPBE": -2.33, "rev-vdW-DF2": -3.2}, "methods_on_its_sign": "they agree"}, {"reaction": "HI(g) → I(surface) + 1/2 H₂(g)", "mean_from_the_starting_surface": {"r²SCAN+rVV10": -2.35, "RPBE": -1.3, "rev-vdW-DF2": -2.07}, "methods_on_its_sign": "they agree"}], "taking_off_an_atom": {"about": "The energy to take one atom of the surface into the gas, alone or with ligands from within 5 Å. PET-MAD-S ranked up to 12 unlike atoms that have enough within that reach, mostly with only their own and the nearest others, and DFT relaxed what the easiest of those left behind. That had no further search, so each value is an upper bound on its reaction's energy in this cell. A lone atom was taken from a modified site. Bonds and moves are net changes, since a like atom can drop into the hole. Only these products were tried.", "from_this_surface": [{"leaves_as": "Rh(g)", "its_unpaired_electrons_in_r²SCAN+rVV10": 3, "energy_eV": {"r²SCAN+rVV10": 6.0, "RPBE": 4.97, "rev-vdW-DF2": 6.29}, "methods_on_the_sign": "they agree", "bonds_cut": {"Rh–Rh": 8, "Rh–I": 2}, "atoms_tried": 1, "largest_move_of_the_rest_Å": 0.2, "doubts": ["Some of these results are doubtful; see the notes after them."], "notes_on_the_results": {"doubts": ["It's magnetic in r²SCAN+rVV10 (6.2 μB over all atoms) but hardly or not at all in RPBE, so that may be r²SCAN's known excess of magnetism."]}}, {"leaves_as": "RhI₃(g)", "its_unpaired_electrons_in_r²SCAN+rVV10": 0, "energy_eV": {"r²SCAN+rVV10": 7.09, "RPBE": 3.23, "rev-vdW-DF2": 6.34}, "methods_on_the_sign": "they agree", "bonds_cut": {"Rh–Rh": 8, "Rh–I": 10}, "its_ligands": "It had 2 of its 3 ligands, and took 1 from other atoms.", "atoms_tried": 1, "largest_move_of_the_rest_Å": 0.32, "doubts": ["Some of these results are doubtful; see the notes after them."], "notes_on_the_results": {"doubts": ["It's magnetic in r²SCAN+rVV10 (6.2 μB over all atoms) but hardly or not at all in RPBE, so that may be r²SCAN's known excess of magnetism.", "In r²SCAN+rVV10 the program warned of: unconfirmed state.", "In RPBE the program warned of: unconfirmed state.", "In rev-vdW-DF2 the program warned of: unconfirmed state."]}}], "from_the_starting_surface": [{"leaves_as": "Rh(g)", "its_unpaired_electrons_in_r²SCAN+rVV10": 3, "energy_eV": {"r²SCAN+rVV10": 6.48, "RPBE": 5.55, "rev-vdW-DF2": 6.83}, "methods_on_the_sign": "they agree", "bonds_cut": {"Rh–Rh": 8}, "atoms_tried": 1, "largest_move_of_the_rest_Å": 0.04, "doubts": ["Some of these results are doubtful; see the notes after them."], "notes_on_the_results": {"doubts": ["In r²SCAN+rVV10 the program warned of: unconfirmed nonmagnetic state."]}}]}, "the_modified_layer": {"about": "All in r²SCAN+rVV10, as means over each group. For the surface's own atoms, two numbers are the values before and after the modification. Bonds are judged by distance. A back bond joins two of the starting surface's atoms, other than H and terminal groups, and counts as broken once it's 25% longer or another atom has gone into it. ICOHP (more negative for a stronger covalent bond, and not a bond energy) and the bond order ICOBI come from our DFT code's own, still provisional projection, and compare only between bonds of the same elements. Bader's charges are left out where their basins are in doubt. Löwdin's depend on the projection, and show only trends.", "added_atoms": [{"atoms": "8 I, bonded to 4 Rh", "height_over_those_Å": 1.93, "Bader_charge_e": -0.09, "Löwdin_charge_e": 0.07, "I–Rh": {"length_Å": 2.702, "ICOHP_eV": -1.51, "ICOBI": 0.23}}], "lowest_and_highest_added_atom_over_the_starting_top_Å": [1.98, 1.98], "mean_distance_to_the_nearest_like_added_atom_Å": {"I": 3.79}, "the_surface's_atoms": [{"atoms": "16 Rh, bonded to 2 I of the added atoms", "rise_Å": 0.05, "Bader_charge_e": [-0.04, 0.02], "change_of_Löwdin_charge_e": 0.03, "back_bonds_an_atom": {"before": 8.0, "kept": 8.0}, "kept_back_bonds": {"to": "Rh", "length_Å": [2.65, 2.672], "ICOHP_eV": [-1.33, -1.22], "ICOBI": [0.267, 0.231]}}], "broken_back_bonds_in_the_cell": 0, "the_cell's_net_and_summed_absolute_moments_μB": {"after": [5.64, 6.2], "note": "5.6 of that last sum lies on the held atoms at the slab's back, and not in the modified layer."}}, "levels_eV": {"work_function_before_and_after": {"r²SCAN+rVV10": [5.2, 3.83], "RPBE": [4.92, 3.6], "rev-vdW-DF2": [5.38, 3.93]}, "its_change": {"r²SCAN+rVV10": -1.37, "RPBE": -1.32, "rev-vdW-DF2": -1.45}}, "other_structures": {"others_that_r²SCAN+rVV10_relaxed_to_within_0.01_to_0.2_eV_a_cell": 0, "some_with_other_sites_or_bonds (which needn't be the next lowest)": [{"r²SCAN+rVV10_energy_above_this_one_eV_a_cell": 0.99, "added_atoms": "6 I bonded to 4 Rh; 1 I bonded to 1 Rh; 1 I bonded to 3 Rh. Broken bonds of the surface's own: 5. New ones: 1."}]}, "structure": {"about": "Relaxed in r²SCAN+rVV10, in Cartesian Å, and without its 32 deepest atoms.", "cell": [[10.714, 0.0, 0.0], [0.0, 10.714, 0.0], [0.0, 0.0, 27.0]], "added": ["I 5.36 5.36 11.49", "I 2.68 8.04 11.49", "I 0.00 5.36 11.49", "I 0.00 0.00 11.49", "I 5.36 0.00 11.49", "I 8.04 2.68 11.49", "I 8.04 8.04 11.49", "I 2.68 2.68 11.49"], "others": ["Rh 6.70 6.70 9.56", "Rh 6.70 1.34 9.56", "Rh 9.37 9.38 9.56", "Rh 1.34 1.34 9.56", "Rh 4.02 4.02 9.56", "Rh 9.37 4.02 9.56", "Rh 1.34 6.70 9.56", "Rh 4.02 9.38 9.56", "Rh 9.37 6.70 9.56", "Rh 6.70 9.37 9.56", "Rh 1.34 4.02 9.56", "Rh 1.34 9.37 9.56", "Rh 4.02 1.34 9.56", "Rh 4.02 6.70 9.56", "Rh 6.70 4.02 9.56", "Rh 9.37 1.34 9.56", "Rh 5.36 5.36 7.73", "Rh 5.36 0.00 7.73", "Rh 8.04 2.68 7.73", "Rh 8.04 8.04 7.73", "Rh 0.00 0.00 7.73", "Rh 10.71 5.36 7.73", "Rh 2.68 8.04 7.73", "Rh 2.68 2.68 7.73", "Rh 5.36 8.04 7.65", "Rh 5.36 2.68 7.65", "Rh 8.04 5.36 7.65", "Rh 8.04 0.00 7.65", "Rh 10.71 2.68 7.65", "Rh 0.00 8.04 7.65", "Rh 2.68 0.00 7.65", "Rh 2.68 5.36 7.65", "Rh 4.02 4.02 5.78", "Rh 4.02 6.70 5.78", "Rh 4.02 9.37 5.78", "Rh 4.02 1.34 5.78", "Rh 6.70 1.34 5.78", "Rh 6.70 4.02 5.78", "Rh 6.70 6.70 5.78", "Rh 6.70 9.37 5.78", "Rh 9.37 9.37 5.78", "Rh 9.37 1.34 5.78", "Rh 9.37 4.02 5.78", "Rh 9.37 6.70 5.78", "Rh 1.34 6.70 5.78", "Rh 1.34 9.37 5.78", "Rh 1.34 1.34 5.78", "Rh 1.34 4.02 5.78"]}, "notes_on_the_results": {"doubts": ["It's magnetic in r²SCAN+rVV10 (6.2 μB over all atoms) but hardly or not at all in RPBE, so that may be r²SCAN's known excess of magnetism.", "Of the starting surface: In r²SCAN+rVV10 the program warned of: unconfirmed nonmagnetic state."]}, "run_times": ["r²SCAN+rVV10 relaxation of the starting surface in our DFT code, with other functionals' single points (80 atoms): 3,024 s on 16 vCPUs (AMD EPYC).", "r²SCAN+rVV10 relaxations of a gas in our DFT code, with other functionals' single points, 6 runs (1 to 4 atoms): 29 to 3,798 s each on 8 vCPUs (AMD EPYC).", "relaxations with the treatment undone, on the learned potential PET-MAD-S (1.6): 36 s on 32 vCPUs (AMD EPYC 9755).", "r²SCAN+rVV10 relaxations of the surfaces that products leave behind, in our DFT code, with other functionals' single points, 2 runs (79 to 84 atoms): 1,570 to 5,762 s each on 32 vCPUs (AMD EPYC).", "basin hopping on the learned potentials PET-MAD-XS and PET-MAD-S (1.6), 2 runs (88 atoms): 1,666 to 3,036 s each on 16 vCPUs (AMD EPYC, Intel Xeon).", "r²SCAN+rVV10 relaxations of a coverage's candidates in our DFT code, with other functionals' single points, 2 runs (88 atoms): 5,840 to 5,899 s each on 32 vCPUs (AMD EPYC).", "relaxations with a learned potential, and not DFT, 2 runs (88 atoms): 1 to 2 s each on one shared H100."]}